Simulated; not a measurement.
{"formula": "BaTiN2", "space_group": "P4/nmm", "property": "dielectric response", "method": {"name": "r²SCAN perturbation theory, at 0 K", "program": "dft"}, "notes": ["In our tests on crystals that have gaps under 1.5 eV and no Pb or Bi, the electronic permittivity was up to 40% off.", "The indices and the reflectance, at normal incidence, hold well below the gap and above the vibrations, and the polarisability is by Clausius and Mossotti's relation. A single permittivity is a mean over directions, and the single index and the reflectance follow from the mean electronic permittivity. The principal indices are listed lowest first, and the birefringence is their spread.", "Tensors have x along a and y in the plane of a and b, and a Born tensor is that of the atom at its site's listed position, with a row for each direction of the field. An element's sites are numbered in the structure's order.", "The listed frequencies are harmonic, at Γ and transverse, with each degenerate set given once. Stability away from Γ wasn't calculated."], "caution": "Some of these results are doubtful; see the notes after them.", "values": {"static_permittivity": 31.1, "electronic_permittivity": 7.63, "ionic_permittivity": 23.5, "refractive_index": 2.76, "principal_refractive_indices": [2.588, 2.845, 2.845], "birefringence": 0.257, "reflectance_below_the_gap": 0.219, "electronic_polarisability_Å3_per_formula_unit": 10.5, "static_permittivity_tensor": [[35.1, 0, 0], [0, 35.1, 0], [0, 0, 23.1]], "electronic_permittivity_tensor": [[8.09, 0, 0], [0, 8.09, 0], [0, 0, 6.7]], "born_charges_e": [{"site": "Ba", "mean": 2.91, "tensor": [[2.85, 0, 0], [0, 2.85, 0], [0, 0, 3.03]]}, {"site": "Ti", "mean": 4.18, "tensor": [[4.86, 0, 0], [0, 4.86, 0], [0, 0, 2.82]]}, {"site": "N1", "mean": -3.92, "tensor": [[-5.14, 0, 0], [0, -5.14, 0], [0, 0, -1.48]]}, {"site": "N2", "mean": -3.17, "tensor": [[-2.58, 0, 0], [0, -2.58, 0], [0, 0, -4.37]]}], "infrared_active_frequencies_cm-1": [117, 123, 297, 363, 524, 702], "permittivity_that_each_adds": [4.69, 7.48, 0.0, 10.5, 0.02, 0.77], "other_optical_frequencies_cm-1": [81, 117, 232, 297, 318, 348, 587, 798], "highest_polar_longitudinal_frequency_cm-1": 820}, "structure": {"origin_choice": 2, "cell": {"a": 3.985, "c": 8.04}, "sites": [["Ba", "2c", 0.25, 0.25, 0.3309], ["Ti", "2c", 0.25, 0.25, 0.9207], ["N", "2a", 0.75, 0.25, 0], ["N", "2c", 0.25, 0.25, 0.6953]], "relaxed_in": "r²SCAN", "starting_structure": "a calculated one, made by putting other elements into a structure from the Materials Project or the Crystallography Open Database and relaxing it with the learned potential PET-OMat"}, "ground_state": {"method": "r²SCAN", "program": "dft", "energy_above_hull_meV_per_atom": 0, "magnetic_order": "none"}, "notes_on_the_results": {"notes": ["The k-mesh may be coarse for the vibrations. It wasn't refined further, since a small error in their forces would change the static permittivity by under 4%.", "The least direct gap is only 1.20 eV in r²SCAN, whose gaps are usually too narrow, so the electronic permittivity and the figures that grow with it may be too large. In our tests r²SCAN's ε∞ was 7% above measurement in GaAs, but 29% in Cu₂O, whose band edge has d states.", "Of the 23.5 that the ions add to the mean permittivity, 10.5 comes from the vibration at 363 cm⁻¹ (kinetic energy 63% N and 37% Ti), 7.48 from that at 123 cm⁻¹ (40% Ti, 35% Ba and 25% N) and 4.69 from that at 117 cm⁻¹ (35% Ba, 33% N and 32% Ti). The polar vibrations' mean frequency, weighted by what each adds and taken over inverse squares, is 160 cm⁻¹.", "The lowest optical vibration's kinetic energy is 96% Ba, and the highest one's 77% N and 22% Ti.", "The structure's symmetry forbids piezoelectricity.", "The remaining notes are on the crystal's structure and ground state.", "At its size, the gap in r²SCAN is typically 20 to 40% too narrow, by our tests, and can be under half the real one."], "on_the_method": {"known_error": "In our tests against measurements, in r²SCAN, electronic permittivities over 5, in transition metals' compounds, were typically 16% too high (12 crystals), and static ones from 20 to 40 were 16% off (20, mostly measured at room temperature)."}}, "run_times": {"this_property": ["r²SCAN DFPT Γ-point phonons, permittivity and Born charges with their ground state (8 atoms, 192 k-points, further k-points of its own for the field's response): 35 s on 16 vCPUs (Intel Xeon)."]}}